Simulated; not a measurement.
{"formula": "Tl2VHCl6", "space_group": "P2_1/c", "property": "a calculation that gave no result", "of": {"calculation": "magnetocrystalline anisotropy", "settings": {"functional": "r2SCAN", "self-consistent": false}}, "method": {"name": "magnetocrystalline anisotropy, for the crystal as relaxed in r²SCAN+U+rVV10 (U = 1 eV on V)", "program": "dft"}, "notes": ["The remaining notes are on the crystal's structure and ground state.", "In our tests on five chlorides and bromides, the gap in r²SCAN with a U was up to 1.5 eV too narrow.", "r²SCAN+U+rVV10 can choose the wrong magnetic order, or give one to a crystal that really has none."], "caution": "The crystal's structure or ground state is in some doubt; see the notes after the results.", "structure": {"cell": {"a": 6.26, "b": 10.401, "c": 8.528, "beta": 112.72}, "sites": [["Tl", "4e", 0.4852, 0.2148, 0.6136], ["V", "2a", 0, 0, 0], ["H", "2b", 0.5, 0, 0], ["Cl", "4e", 0.11, 0.7192, 0.5338], ["Cl", "4e", 0.2675, 0.0382, 0.8549], ["Cl", "4e", 0.2864, 0.0502, 0.2693]], "relaxed_in": "r²SCAN+U+rVV10 (U = 1 eV on V)", "starting_structure": "a calculated one from the Alexandria database"}, "ground_state": {"method": "r²SCAN+U+rVV10", "program": "dft", "energy_above_hull_meV_per_atom": 29, "magnetic_order": "ferromagnetic", "kind_of_order_is_decided_in_this_method": false}, "notes_on_the_results": {"notes": ["The anisotropy is not settled, since second variation comes out unstable, and self-consistent runs alone aren't made for an order of so low a symmetry. The finest k-mesh has 40 points, with a smearing of 0.05 eV. An unstable response may be the method's fault, or the calculated collinear order may be no minimum.", "The remaining notes are on the crystal's structure and ground state.", "The crystal's relaxation moved far from the starting structure.", "The magnetic order is undecided, since the lowest states are too close to rank with confidence.", "The gap depends on the order: in r²SCAN+U+rVV10 and on the same k-points, another state, with opposed spins and no net moment, has a gap that is 0.09 eV wider."]}, "run_times": {"this_calculation": ["r²SCAN single point with force-theorem magnetic anisotropy, stopped by an error, 3 runs (20 atoms, 24 k-points, spin-polarised): 29 to 70 s each on 16 vCPUs, summing to 2.5 min.", "r²SCAN single point (20 atoms, 24 k-points, spin-polarised): 2.1 min on 4 vCPUs (Intel Xeon).", "r²SCAN single point (20 atoms, 40 k-points, spin-polarised): 18 s on 16 vCPUs (AMD EPYC).", "pymatgen, Ewald sums of magnetic dipoles: 1 s on 4 vCPUs (Intel Xeon).", "Together these used 52 vCPU-minutes."]}}